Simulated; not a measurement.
{"formula": "La3Au3Si2", "space_group": "Cmcm", "property": "Bader charges", "method": {"name": "r²SCAN, with Bader's analysis of the density", "program": "our DFT code", "known_error": "In our tests on over 100 crystals, our DFT code's and VASP's mean charges of an element differed by 0.01 e in the median, and by about 0.3 e at most, in perchlorates, where our DFT code's match a calculation with all the electrons."}, "notes": ["Sites are numbered by element in the order of the structure's list, and are given only where an element's atoms differ by 0.05 e or more.", "A Bader charge is not an oxidation state: in a salt it's usually smaller, and in an alloy it also counts how the atoms share the space.", "Our own script averages the atoms' charges, and gives any maximum of the density on a bond between two like atoms of a non-metal or metalloid to those atoms.", "Electrons between the atoms, as in an electride, count as an atom's unless the density has a maximum there.", "The values leave out spin–orbit coupling."], "structure": {"cell": {"a": 4.361, "b": 11.337, "c": 16.025}, "sites": [["La", "4c", 0, 0.0876, 0.25], ["La", "8f", 0, 0.3754, 0.0898], ["Au", "4c", 0, 0.8065, 0.25], ["Au", "8f", 0, 0.0923, 0.0575], ["Si", "8f", 0, 0.3299, 0.6145]], "relaxed_in": "r²SCAN", "starting_structure": "a calculated one from the Alexandria database"}, "values": {"mean_charges_e": {"La": 1.6, "Au": -1.27, "Si": -0.5}, "charges_of_unlike_sites_e": {"La1": 1.55, "La2": 1.63, "Au1": -1.45, "Au2": -1.17}, "mean_basin_volumes_Å3": {"La": 22.9, "Au": 28.5, "Si": 22.0}}, "ground_state": {"method": "r²SCAN", "program": "our DFT code", "energy_above_hull_meV_per_atom": 71, "magnetic_order": "none"}, "run_times": {"this_property": ["Our DFT code, r²SCAN single point with Bader charges (16 atoms, 288 k-points): 28 s on 16 vCPUs (Intel Xeon)."]}}